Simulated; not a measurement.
{"formula": "CaNbO2N", "space_group": "Pmc2_1", "property": "refractive index and optical absorption", "method": {"name": "r²SCAN by independent particles, moved to HSE06's gap, without excitons, local fields, phonons or spin–orbit coupling", "program": "dft", "known_error": "In our tests on 54 crystals with direct gaps over 1.2 eV, it missed the refractive index measured below the gap by 3% on average, while Abbe numbers were about a quarter too high, and absorption near the edge was often only half the measured."}, "notes": ["The onsets share the error of HSE06's gap. In our tests on 25 oxides of early transition metals to which it gave 2 to 4 eV, HSE06 missed the measured gap, mostly an edge of absorption, by 0.4 eV on average, and was usually too wide.", "Coordinates of k are in the reciprocal axes of the conventional cell.", "The remaining notes are on the crystal's structure and ground state.", "The gap in r²SCAN is typically 20 to 30% too narrow, by our tests."], "values": {"refractive_index_at_long_wavelengths": 2.44, "electronic_permittivity": 5.97, "refractive_index_at_589_nm": 2.59, "refractive_index_at_589_nm_by_polarisation": {"along a": 2.34, "along b": 2.63, "along c": 2.78}, "birefringence_at_long_wavelengths": 0.332, "birefringence_at_589_nm": 0.448, "abbe_number": 12, "onset_of_direct_absorption_at_1_per_μm_eV": 3.1, "onset_above_band_gap_eV": 0.33, "onset_of_direct_absorption_at_10_per_μm_eV": 3.43, "direct_absorption_at_589_nm_per_μm": 0, "efficiency_of_an_ideal_solar_cell_0.5_μm_thick_by_direct_absorption_percent": 3.2}, "structure": {"cell": {"a": 7.794, "b": 5.575, "c": 5.719}, "sites": [["Ca", "2a", 0, 0.2376, 0], ["Ca", "2b", 0.5, 0.2525, 0.0872], ["Nb", "4c", 0.2547, 0.2632, 0.5567], ["O", "2a", 0, 0.3345, 0.5433], ["O", "2b", 0.5, 0.1537, 0.4954], ["O", "4c", 0.2035, 0.039, 0.222], ["N", "4c", 0.2965, 0.4602, 0.8126]], "relaxed_in": "r²SCAN", "starting_structure": "a calculated one from the Open Quantum Materials Database"}, "ground_state": {"method": "r²SCAN", "program": "dft", "energy_above_hull_meV_per_atom": 2, "magnetic_order": "none"}, "notes_on_the_results": {"notes": ["Every transition is moved up by 0.73 eV, which makes the least direct gap 2.98 eV, as in HSE06. The band gap in HSE06 is 2.77 eV, and without phonons nothing is absorbed between the two.", "The transition across r²SCAN's least direct gap, at a point near k = (0, 0.08, 0), is forbidden or nearly so: its Kane energy 2|p|²/m is under 0.01 eV. The first transition at that point whose mean Kane energy is 1 eV or more lies 0.55 eV higher.", "Some polarisation reaches 1 per μm at 3.07 eV, and at 3.29 eV all of them do, a spread of 0.22 eV. By axis, it is first reached at 3.23 eV along a, 3.29 eV along b and 3.07 eV along c.", "Up to 10 eV, the mean ε₂, smoothed, has peaks of 6.9 at 4.9 eV and 5.5 at 8.4 eV.", "Sunlight (AM1.5G) offers 3.3 mA/cm² above the band gap of 2.77 eV, of which a film 500 nm thick on a mirror, with no reflection at its front, absorbs 1.4 by direct transitions. With only the radiative loss of a perfect absorber with that gap, a film's efficiency would be 3.2%."]}, "run_times": {"this_property": ["HSE06 single point with band energies (20 atoms, 32 k-points, bands at 2 k-points): 47 s on 16 vCPUs (AMD EPYC).", "r²SCAN single point with independent-particle optics, 2 runs (20 atoms, 72 k-points): 36 s (1 k-point for the optics, 68 empty bands) and 12 min (96 empty bands) on 4 vCPUs (AMD EPYC).", "Together these used 62 vCPU-minutes."]}}